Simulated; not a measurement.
{"formula": "FePd8Ga2", "space_group": "C2/m", "property": "magnetocrystalline anisotropy and orbital moments", "method": {"name": "r²SCAN with spin–orbit coupling, in the projected form, by second variation, summed by tetrahedra", "program": "dft", "known_error": "On 20 ferromagnetic metals in our tests, given their measured structures and orders, it had the measured easy direction for 16 and the anisotropy constant within a factor of two for 10, but another order can reverse its sign. r²SCAN has no unique form for spins that can tilt. On 60 random magnets with small cells, in the DFT code but with smearing, older PAW data and coarser k-meshes, the spin–orbit part in its multicollinear form, which we trust less, differed from the projected form's by a median of 21%, and had the other sign for 6. In the projected form, second variation came within 10% of self-consistent runs for 56 of the 58 of those that had both."}, "notes": ["The anisotropy is for 0 K, and includes the dipolar energy. We haven't tested the orbital moments against measurements.", "An element's sites are numbered as they come in the structure.", "The remaining notes are on the crystal's structure and ground state.", "r²SCAN puts the magnetic metals Cr, Fe and Co too low in energy beside many of their compounds, so one that has been made can seem unstable, most of all where that element is among its competing phases.", "r²SCAN can give a metal moments that are too large, or that the real one lacks, and can choose the wrong order."], "caution": "Some of these results are doubtful; see the notes after them.", "structure": {"cell": {"a": 13.563, "b": 4.075, "c": 6.204, "beta": 110.19}, "sites": [["Fe", "2a", 0, 0, 0], ["Pd", "4i", 0.1037, 0, 0.4601], ["Pd", "4i", 0.1744, 0, 0.9298], ["Pd", "4i", 0.3443, 0, 0.7821], ["Pd", "4i", 0.4624, 0, 0.2625], ["Ga", "4i", 0.2874, 0, 0.3404]], "relaxed_in": "r²SCAN", "starting_structure": "a calculated one from the Alexandria database"}, "values": {"anisotropy_constant_MJ_per_m3": 0.019, "anisotropy_energy_meV_per_magnetic_atom": 0.019, "easy_axis": "b", "hard_axis": "[4 0 −3]", "direction_is_clear_of_the_k_point_error": false, "spin_magnetisation_T": 0.28, "orbital_moments_μB": {"spins along b": {"Fe": 0.061, "Pd1": 0.005, "Pd2": 0.009, "Pd3": 0.004, "Pd4": 0.012}, "spins along [0.28 0 1]": {"Fe": 0.067, "Pd1": 0.002, "Pd2": 0.012, "Pd3": 0.002, "Pd4": 0.015}}}, "ground_state": {"method": "r²SCAN", "program": "dft", "energy_above_hull_meV_per_atom": 48, "magnetic_order": "ferromagnetic", "kind_of_order_is_decided_in_this_method": false}, "notes_on_the_results": {"notes": ["Spin–orbit coupling is added to the collinear state by second variation. In r²SCAN the spin moments within atomic spheres are Fe 3.51, Pd1 0.04, Pd2 0.10, Pd4 0.12 μB.", "The easiest direction comes out as b. Spins along [0.28 0 1] cost 0.019 meV per magnetic atom more, and along [4 0 −3], the hardest, 0.536. The barrier between the first two is K = 0.019 MJ/m³, to within about 0.017 from the k-points and how they are summed. K is too near its error, so which direction is easier isn't settled.", "In meV per magnetic atom, the energy along [0.28 0 1] less that along b is made of +0.0009 from spin–orbit coupling in second variation with smearing, −0.0048 from removing the smearing and +0.0230 from the dipolar fields between the atoms (without a sample's shape). Half the change in each element's spin–orbit energy is Fe −0.0960, Pd +0.1035, Ga −0.0012. That splits what two elements cause together equally between them, and would add up to the first part if second order were exact. The shares leave out what removing the smearing adds, so they are at best a rough guide to which element causes the anisotropy.", "Orbital moments are means over a site's atoms, projected on orthogonalised (Löwdin) atomic orbitals, in second variation, and positive where parallel to the atom's spin.", "The anisotropy field 2|K|/M would be 0.169 T and the hardness 0.55, but no field, magnetic hardness or energy product is given as a value, since K's sign isn't settled.", "The elements' parts nearly cancel, so second variation may be far off a self-consistent result.", "The dipolar part is summed over the spin density of the run without spin–orbit coupling. It leaves out each atom's field on itself, taking an atom to be all the points that lie nearest to it. With touching spheres as the atoms, it would be +0.0232 meV per magnetic atom, in place of +0.0230.", "In its projected form, r²SCAN sees the spin density only along the direction that is being tested, so a tilt of the spins away from that direction has no exchange field.", "The finest k-mesh has 1,944 points. The directions' energies are summed on it by tetrahedra, which have no smearing but converge more slowly with the k-mesh. The density, the spin and orbital moments and the elements' shares have a Gaussian smearing of 0.1 eV. The PAW data and the cutoff, of 561 eV, are the defaults of the DFT code.", "The remaining notes are on the crystal's structure and ground state.", "The magnetic order is undecided, since the lowest states are too close to rank with confidence."]}, "run_times": {"this_property": ["r²SCAN single point (11 atoms, 243 k-points, spin-polarised): 28 s on 8 vCPUs (Intel Xeon).", "NumPy and SciPy, dipolar sum over the spin density: 5 s on 8 vCPUs (Intel Xeon).", "r²SCAN single point with force-theorem magnetic anisotropy, continued from the converged state (11 atoms, 243 k-points, 1,944-point k-mesh for the non-self-consistent bands, spin-polarised): 4.5 min on 8 vCPUs (Intel Xeon).", "Together these used 40 vCPU-minutes."]}}